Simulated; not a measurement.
{"formula": "PdAu7", "space_group": "Fm-3m", "property": "plasma frequency and Fermi velocity", "method": {"name": "r²SCAN", "program": "The DFT code and BoltzTraP2 26.3.1", "known_error": "In our tests on 28 metals, its plasma frequencies missed the measured ones by 13% in the median and were mostly too high, most of all in the magnets Fe and FeSn, at 1.7 and 2.6 times the measured."}, "notes": ["BoltzTraP2 interpolated the bands from 364 irreducible k-points. The sums over the Fermi surface are at 300 K, without spin–orbit coupling. The plasma frequency is Drude's, unscreened. All electrons are taken to have one mean free path λ, which isn't calculated. Correlations that make electrons heavier are left out."], "structure": {"cell": {"a": 8.191}, "sites": [["Pd", "4a", 0, 0, 0], ["Au", "4b", 0.5, 0.5, 0.5], ["Au", "24d", 0, 0.25, 0.25]], "relaxed_in": "r²SCAN", "starting_structure": "a calculated one from the Alexandria database"}, "values": {"plasma_frequency_eV": 6.92, "rms_fermi_velocity_1e5_m_per_s": 10.7, "resistivity_times_mean_free_path_1e-16_ohm_m2": 11.8}, "ground_state": {"method": "r²SCAN", "program": "dft", "energy_above_hull_meV_per_atom": 3, "magnetic_order": "none"}, "notes_on_the_results": {"notes": ["On their own k-mesh, these sums have 0.27 states per eV and atom at the Fermi level."]}, "run_times": {"this_property": ["r²SCAN single point with band energies, 3 runs (8 atoms, 7×7×7 k-mesh): from 9 s (bands at 29 k-points) to 16 s (bands at 145 k-points) on 4 vCPUs (AMD EPYC), summing to 38 s.", "r²SCAN single point with band energies, 4 runs (8 atoms, 7×7×7 k-mesh): from 11 s (bands at 364 k-points) to 16 s (bands at 320 k-points) on 16 vCPUs (AMD EPYC), summing to 55 s.", "BoltzTraP2, band interpolation and Boltzmann transport, 4 runs (8 atoms, 5 bands): from 17 s (145 irreducible k-points) to 23 s (364 irreducible k-points) on 4 vCPUs (Intel Xeon), summing to 78 s.", "Together these used 22 vCPU-minutes."]}}